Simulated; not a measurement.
{"material": "amorphous Si₄₁B₂₃Ca₁₉Al₁₇ oxide", "nominal_atomic_percent": {"Al": 6.51, "B": 8.81, "Ca": 7.28, "O": 61.69, "Si": 15.71}, "how_its_cells_were_made": "The learned potential PET-MAD-S 1.6 cooled 6 melts of about 102 atoms (starting temperature 3900 to 4400 K) at 110 to 120 K/ps, with its pressure corrected to DFT's, to 45% of their starting temperature, and then to 300 K in a few ps. VASP, in r²SCAN+rVV10 without spin, then relaxed each glass's atoms and volume at 0 K. Springs kept the hot anions from pairing. So fast a quench leaves more disorder than a real glass has, and the composition may really crystallise or unmix.", "caution": "Some of these results are doubtful; see the notes after them.", "cell": "Number 3 of 6. One cell's values scatter about the glass's.", "atoms_in_the_cell": {"Al": 7, "B": 9, "Ca": 7, "O": 63, "Si": 16}, "structure": {"method": "A learned potential's quench, last relaxed in r²SCAN+rVV10 by our DFT code.", "cubic_cell_side_angstrom": 11.132, "positions_angstrom": {"Al": [[3.38, 0.21, 7.6], [0.88, 0.65, 9.56], [10.79, 6.34, 6.78], [8.64, 4.74, 4.29], [9.06, 4.13, 0.37], [0.7, 1.81, 5.83], [8.48, 7.95, 3.36]], "B": [[5.07, 5.55, 3.62], [7.41, 3.78, 6.82], [1.66, 6.23, 2.67], [3.25, 2.61, 7.14], [2.03, 3.2, 10.1], [3.74, 4.49, 5.44], [5.8, 2.08, 1.33], [1.35, 10.86, 3.79], [6.99, 4.62, 2.41]], "Ca": [[11.02, 1.98, 2.16], [5.22, 3.3, 9.17], [3.48, 7.51, 0.94], [6.28, 0.86, 6.69], [2.66, 7.82, 5.25], [6.78, 6.88, 0.72], [3.27, 2.17, 3.89]], "O": [[4.6, 2.33, 1.88], [2.5, 7.18, 3.08], [3.31, 2.75, 10.6], [5.56, 5.23, 8.34], [9.65, 6.67, 8.04], [10.26, 5.37, 5.38], [0.75, 10.68, 2.44], [11.11, 6.31, 10.29], [5.04, 10.57, 8.01], [2.92, 3.7, 8.06], [7.34, 3.81, 3.42], [10.04, 3.67, 3.65], [5.15, 6.74, 4.27], [4.46, 9.11, 4.38], [1.06, 3.43, 5.23], [5.74, 5.31, 2.43], [5.33, 8.11, 2.01], [6.99, 2.85, 7.57], [10.31, 1.42, 6.59], [2.07, 2.31, 1.84], [7.33, 0.74, 10.08], [7.86, 4.54, 5.94], [6.92, 9.36, 9.37], [4.25, 4.57, 4.15], [3.66, 0.45, 0.5], [0.83, 0.99, 4.28], [9.94, 8.57, 3.99], [9.06, 10.06, 10.6], [1.11, 2.35, 9.64], [4.95, 6.62, 10.56], [3.19, 5.53, 6.14], [1.53, 6.1, 1.27], [8.91, 4.89, 9.95], [4.29, 1.77, 7.72], [2.17, 1.58, 6.89], [0.93, 5.43, 7.5], [8.39, 8.44, 1.61], [10.05, 9.95, 6.2], [5.11, 7.88, 8.21], [1.1, 9.69, 4.61], [2.2, 9.46, 0.39], [8.35, 6.24, 3.47], [2.55, 11.0, 9.27], [2.83, 11.02, 3.68], [10.74, 4.27, 0.87], [3.15, 10.21, 6.26], [4.44, 9.41, 10.28], [8.87, 7.46, 10.48], [7.03, 8.68, 4.03], [0.4, 7.75, 6.02], [7.68, 4.8, 1.23], [6.2, 2.71, 0.13], [8.5, 11.0, 7.99], [11.07, 10.9, 8.47], [1.04, 5.34, 3.49], [3.75, 3.2, 5.89], [6.76, 1.14, 1.64], [4.91, 0.65, 4.98], [8.93, 2.34, 0.46], [3.14, 6.31, 8.65], [0.47, 0.23, 0.07], [1.78, 4.49, 10.43], [10.87, 8.82, 0.77]], "Si": [[4.77, 6.45, 8.97], [10.03, 11.13, 7.28], [7.52, 1.65, 0.24], [0.67, 5.26, 0.17], [0.09, 4.44, 4.44], [0.76, 10.07, 0.98], [3.23, 10.4, 10.65], [8.02, 10.53, 9.48], [5.37, 9.29, 8.91], [9.32, 8.69, 0.34], [5.58, 8.21, 3.59], [3.89, 10.56, 4.84], [2.48, 5.23, 7.66], [3.28, 1.98, 0.9], [9.63, 6.29, 9.58], [10.88, 8.99, 5.18]]}}, "density": {"method": "The volume that VASP's r²SCAN+rVV10 gave after the learned potential's quench.", "known_error": "It was 4% from the measured density (root mean square) in 45 oxide glasses and dense films.", "g_per_cm3": 2.44}, "thermal_conductivity": {"method": "Calculated by the harmonic theory of Allen and Feldman, in r²SCAN+rVV10 without spin, by our plane-wave PAW DFT code. That relaxed the cell's atoms again at its volume, to 0.003 eV/Å, and found its force constants by perturbation theory, at 500 eV and Γ. They were interpolated to 4×4×4 wavevectors, with the long-ranged forces of the Born charges. A mode's diffusivity sums its couplings to the others by the heat flux, and we gave that sum's delta function a Gaussian's standard deviation of 1.5 meV, which is four spacings of the lower half of the modes. The modes have Bose–Einstein statistics, and the structure is frozen at every temperature. Anharmonicity, the long free paths of sound waves, any electrons' heat and a film's interfaces are left out.", "known_error": "It usually reads low, and it failed its check on films. For about 55 bulk oxide glasses at room temperature, it gave a median 0.8 of the measured value, and 0.65 to 1.1 for eight in ten. About a quarter of those were measured as diffusivities, which we multiplied by our own heat capacities. For 19 oxide and nitride films the median was 0.8 too, but that range was 0.5 to 1.6, and it predicted the changes between one laboratory's films no better than assuming none. In–Zn and In–Ga–Zn oxides read 0.45 to 0.75, and no oxide of Hf or Zr could be checked. Other temperatures are nearly unchecked, and the cold values can be much lower still, as Si₃N₄'s was at 100 K.", "at_300_k_w_per_m_k": 0.809, "along_x_y_and_z_at_300_k_w_per_m_k": [0.781, 0.837, 0.808], "by_temperature_w_per_m_k": {"100 K": 0.409, "150 K": 0.566, "200 K": 0.674, "250 K": 0.751, "300 K": 0.809, "400 K": 0.887, "500 K": 0.936, "600 K": 0.968}}, "dielectric_response": {"method": "Perturbation theory in r²SCAN+rVV10 by our DFT code, on a shifted 2×2×2 mesh, with the ions' part from the harmonic modes at Γ. One soft mode can dominate that part in a cell.", "known_error": "These weren't themselves checked against measurements. In 356 oxide cells both constants were a median 2% above those of a method in VASP, whose static constant erred by about 25% against measured oxides. That one was 1.6 to 1.8 times too high for five of nine films with much La or Zr, and only 0.4 to 0.6 of the four highest measured constants, those of Nb₂O₅, SrTa₂O₆, LaLuO₃ and a bismuth borate.", "electronic_dielectric_constant": 2.38, "static_dielectric_constant": 5.61, "mean_born_charges_e": {"Al": 2.68, "B": 2.16, "Ca": 2.33, "O": -1.65, "Si": 3.1}}, "notes_on_the_results": {"caution": ["In this cell, as last relaxed in r²SCAN+rVV10 by our DFT code, boron has only two neighbours within 2 Å at 1 of 9 sites. The learned potential's fast quench often leaves such atoms, which a real glass needn't have. In r²SCAN+rVV10, cells with them typically have a harmonic mode at 1,800 to 2,100 cm⁻¹, which cells without them lack."]}, "run_times": ["r²SCAN+rVV10 relaxation, perturbation theory with a field and Allen–Feldman sums in our DFT code (102 atoms): 324 s on 16 vCPUs (AMD EPYC)."]}